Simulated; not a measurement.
{"formula": "Rb2CaMgBr6", "space_group": "Fm-3m", "property": "refractive index and optical absorption", "method": {"name": "r²SCAN+rVV10 by independent particles, moved to HSE06's gap, without excitons, local fields, phonons or spin–orbit coupling", "program": "dft", "known_error": "In our tests on 54 crystals with direct gaps over 1.2 eV, it missed the refractive index measured below the gap by 3% on average, while Abbe numbers were about a quarter too high, and absorption near the edge was often only half the measured."}, "notes": ["The onsets rest on HSE06's gap, which is too narrow in such halides, and leave out excitons, which lower a real edge and so take back part of that error. In our tests on five, that gap lay from 1.5 eV under the measured edge of absorption to 0.3 above it.", "The remaining notes are on the crystal's structure and ground state.", "The gap of a halide in r²SCAN+rVV10 is typically 25 to 35% too narrow, by our tests."], "caution": "Some of these results are doubtful; see the notes after them.", "structure": {"cell": {"a": 10.905}, "sites": [["Rb", "8c", 0.25, 0.25, 0.25], ["Ca", "4a", 0, 0, 0], ["Mg", "4b", 0.5, 0.5, 0.5], ["Br", "24e", 0.2582, 0, 0]], "relaxed_in": "r²SCAN+rVV10", "starting_structure": "a calculated one from the Alexandria database"}, "values": {"refractive_index_at_long_wavelengths": 1.75, "electronic_permittivity": 3.05, "refractive_index_at_589_nm": 1.78, "abbe_number": 35, "onset_of_direct_absorption_at_1_per_μm_eV": 5.69, "onset_above_band_gap_eV": 0.41, "onset_of_direct_absorption_at_10_per_μm_eV": 6.29, "direct_absorption_at_589_nm_per_μm": 0, "efficiency_of_an_ideal_solar_cell_0.5_μm_thick_by_direct_absorption_percent": 0.0}, "ground_state": {"method": "r²SCAN+rVV10", "program": "dft", "energy_above_hull_meV_per_atom": 25, "magnetic_order": "none"}, "notes_on_the_results": {"notes": ["Every transition is moved up by 0.48 eV, which makes the least direct gap 5.28 eV, as in HSE06. That is also its band gap.", "The transition across r²SCAN+rVV10's least direct gap, at Γ, is forbidden or nearly so: its Kane energy 2|p|²/m is under 0.01 eV. The first transition at that point whose mean Kane energy is 1 eV or more lies 0.40 eV higher.", "Direct absorption that is under 1 per μm, but can still matter in a thick piece, begins at the least direct gap of 5.28 eV.", "Up to 12 eV, the mean ε₂, smoothed by 0.1 eV, has peaks of 4.9 at 6.9 eV, 6.3 at 8.6 eV and 3.4 at 10.0 eV.", "Spin–orbit coupling, which is left out, narrows the band gap by 0.10 eV, and may move the onsets by as much."]}, "run_times": {"this_property": ["HSE06 single point with band energies (10 atoms, 16 k-points, bands at 2 k-points): 9 s on 16 vCPUs (Intel Xeon).", "r²SCAN+rVV10 single point with independent-particle optics (10 atoms, 4×4×4 k-mesh, 102 bands, k·p interpolation between the k-points): 45 s on 4 vCPUs (Intel Xeon).", "r²SCAN+rVV10 single point with independent-particle optics (10 atoms, 4×4×4 k-mesh, 1 k-point for the optics, 36 empty bands): 31 s on 4 vCPUs (Intel Xeon).", "Together these used 7.5 vCPU-minutes."]}}